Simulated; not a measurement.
{"formula": "TmCuAs2", "space_group": "P4/nmm", "property": "electron–phonon coupling and superconductivity", "method": {"name": "Harmonic phonons and their coupling to the electrons by linear response in r²SCAN, without spin–orbit coupling, and then the isotropic Eliashberg equations, with an assumed μ* of 0.13, the conventional value (arXiv:cond-mat/9604124), which we take at the phonons' root mean square energy", "program": "our DFT code", "known_error": "In our tests on 39 superconductors it gave 0.3 to 5.5 times the measured transition temperature, and typically 1.3 times, on 20 its λ was typically 1.5 times the value inferred from experiment, and a few metals that hardly superconduct, or don't, got transitions of up to 12 K, but no crystal in those tests has 4f moments."}, "notes": ["The mesh of phonons stands for a supercell 15 Å wide. The electrons' smearing of 0.4 eV, with which the phonons were calculated, can hide a weak charge-density wave. For the sums over the Fermi surface, the phonons and their coupling were interpolated onto a much denser mesh.", "The 4f moments of Tm, which would break the pairs and could remove any transition, are left out.", "Our own script gets the gap at 0 K, which is Δ and not 2Δ, from the isotropic transition by Mitrović's fit, the coherence length from that gap, and the penetration depth from λ and the plasma energy, as means over directions for a crystal without defects.", "The remaining notes are on the crystal's structure and ground state.", "Tm is calculated as trivalent, with its 4f electrons held in the core, so their moment and levels are left out. Its PAW file is pslibrary's, regenerated with an added f projector that was set by agreement with VASP."], "caution": "Some of these results are doubtful; see the notes after them.", "structure": {"origin_choice": 2, "cell": {"a": 3.846, "c": 9.772}, "sites": [["Tm", "2c", 0.25, 0.25, 0.2651], ["Cu", "2a", 0.75, 0.25, 0], ["As", "2b", 0.75, 0.25, 0.5], ["As", "2c", 0.25, 0.25, 0.838]], "relaxed_in": "r²SCAN", "starting_structure": "a measured one from the Crystallography Open Database"}, "values": {"electron_phonon_coupling_lambda": 0.45, "lambda_by_the_element_that_moves": {"Tm": 0.14, "Cu": 0.06, "As": 0.24}, "three_lowest_branches_share_of_lambda_percent": 22, "most_strongly_coupled_share_of_the_zone_that_gives_half_of_lambda_percent": 21, "superconducting_temperature_without_4f_moments_K": 0.48, "superconducting_temperature_at_other_mu_star_without_4f_moments_K": {"0.10": 0.95, "0.16": 0.2}, "superconducting_temperature_anisotropic_without_4f_moments_K": 4.7, "superconducting_temperature_by_mcmillans_formula_without_4f_moments_K": 0.55, "superconducting_temperature_by_allen_and_dynes_formula_without_4f_moments_K": 0.56, "superconducting_gap_without_4f_moments_meV": 0.073, "gap_spread_without_4f_moments_percent": 210, "london_penetration_depth_without_4f_moments_nm": 44, "coherence_length_without_4f_moments_nm": 2200, "sommerfeld_coefficient_with_phonon_enhancement_mJ_per_K2_per_mol_of_formula_units": 2.4, "states_of_both_spins_at_fermi_level_per_eV_per_atom": 0.17, "plasma_energy_eV": 5.4, "root_mean_square_fermi_speed_1e6_m_per_s": 1.09, "coupling_weighted_logarithmic_mean_phonon_energy_meV": 12, "coupling_weighted_root_mean_square_phonon_energy_meV": 14, "lambda_times_mean_square_phonon_energy_meV2": 94, "phonon_energy_below_which_half_of_lambda_lies_meV": 13, "highest_phonon_energy_meV": 27}, "ground_state": {"method": "r²SCAN", "program": "our DFT code", "energy_above_hull_meV_per_atom": 0, "magnetic_order_without_4f_moments": "none"}, "notes_on_the_results": {"notes": ["The density of states is averaged over much less than 0.1 eV, and a mean over that range differs from it.", "The anisotropic transition temperature is from equations that let the gap vary over the Fermi surface, and follow the density of states away from the Fermi level. At a quarter of that temperature, the middle 90% of the states at the Fermi level have gaps of 0.02 to 0.87 meV, a spread of 215% of their mean. Those gaps fall into two groups, with about 50% of the states near 0.07 and the rest near 0.72 meV.", "The isotropic gap and coherence length may be far off in a crystal with two groups of gaps.", "With an eighth of the points on the mesh for the Fermi surface, λ comes out 2% lower, and the transition within 0.1 K. The full mesh's density of states is within 3% of the converged one. There were 2 runs, in which the phonons' mesh, the k-points and the Fermi surface's mesh stood for supercells of the following widths. At 12, 35 and 92 Å, some phonons came out imaginary between the calculated wavevectors, and λ was 0.35. The run at 15, 29 and 117 Å gave this result. Since another run had very soft or imaginary phonons, the crystal may be nearly unstable, and the result is rougher than usual. At q = (0.5, 0, 0.5) and q = (0.5, 0.5, 0.5) in the reciprocal axes of the cell that is given, where a distortion would double the primitive cell, the phonons are merely interpolated, so an instability there could be missed.", "A run warned that the anisotropic equations gave gaps of both signs. An assumed μ* can then stand for too little repulsion, so their transition temperature may be too high.", "The anisotropic transition temperature is over three times the isotropic one. It and the gaps' spread may rest on the coupling between a few states, which the mesh may not resolve."]}, "run_times": {"this_property": ["Our DFT code, r²SCAN single point, 2 runs (8 atoms): 9 s (72 k-points) and 23 s (588 k-points) on 4 vCPUs (Intel Xeon).", "Our DFT code, r²SCAN relaxation (8 atoms, 256 k-points, 3 steps): 18 s on 4 vCPUs (Intel Xeon).", "Our DFT code, r²SCAN DFPT electron–phonon coupling with its ground state, Boltzmann resistivity and Eliashberg equations, 2 runs (8 atoms): 24 min (128 k-points, 16-point q-mesh, 8,192-point fine k- and q-mesh) and 28 min (486 k-points, 18-point q-mesh, 9,216-point fine k- and q-mesh) on 60 vCPUs (Intel Xeon).", "Together these used 52 vCPU-hours."]}}